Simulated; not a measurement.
{"formula": "BaSrAg2Se2F2", "space_group": "P4mm", "property": "lattice thermal conductivity", "of": {"temperature_K": 300}, "method": {"name": "the phonons' Boltzmann equation with three-phonon, four-phonon and isotope scattering, and wave-like tunnelling between branches, on forces from r²SCAN", "program": "The DFT code, phono3py 4.13 and FourPhonon 1.3, with our own scripts for the force constants", "known_error": "In our test of r²SCAN near 300 K on 7 crystals with such strongly damped phonons, it was typically a factor of 1.4 from the measured value, and mostly too low."}, "notes": ["Ba and Sr are ordered here on sites with like surroundings, over which a real sample may mix them at random. The conductivity is the ordered model's. Scattering by disorder is left out, so the disordered alloy's may be several times lower, above all where it mixes unlike masses.", "The conductivity is a mean over directions, for the perfect lattice as it is at 0 K, whether or not that survives to this temperature.", "The force constants were fitted to the forces in 140 randomly displaced supercells, with Born charges found by perturbation theory with r²SCAN.", "The strongest bonds set the cubic forces' share, which says little of a loosely held atom.", "The carriers' medians are weighted by the heat that each mode carries, and that of the free path needn't be the product of the other two. These medians follow whichever modes still carry the heat, so more scattering can raise them.", "The carriers' speed along a direction is only its part that way, and the figures that name no direction are of the mean.", "Branches are counted from the lowest at each wavevector.", "The phonons' mesh has 1,183 wavevectors, and a listed mode's share of the heat is that of all its equivalent wavevectors together. The modes nearest Γ also stand for the longer waves that the mesh misses, so their shares, and those of the lowest frequencies, depend on the mesh. The four-phonon rates are sampled at random, so the lifetime and share of a mode that is scattered mostly that way can be far off.", "Tunnelling between branches is in the conductivity, and is left out of the shares of the heat and of the medians.", "Wavevectors q are in the reciprocal axes of the conventional cell.", "The remaining notes are on the crystal's structure and ground state.", "r²SCAN puts Cu's and Ag's filled d levels too high, so such a compound's gap is typically 0.6 to 1.1 eV too narrow, and can close."], "caution": "Some of these results are doubtful; see the notes after them.", "values": {"conductivity_W_per_m_K": 0.95, "conductivity_by_axis_W_per_m_K": {"a": 1.1, "b": 1.1, "c": 0.56}, "isotopically_pure_conductivity_W_per_m_K": 0.96, "conductivity_in_100_nm_grains_W_per_m_K": 0.85, "conductivity_by_axis_within_one_100_nm_grain_W_per_m_K": {"a": 1.1, "b": 1.1, "c": 0.44}, "frequency_below_which_heat_is_carried_in_100_nm_grains_cm-1": {"50%": 70, "90%": 251}, "percent_of_heat_by_the_lowest_three_branches_in_100_nm_grains": 44, "lattice_thermal_diffusivity_mm2_per_s": 0.51, "isochoric_heat_capacity_MJ_per_m3_K": 1.86, "heat_carriers": {"median_free_path_nm": 3.2, "median_speed_km_per_s": 1.7, "median_lifetime_ps": 2.1, "percent_of_heat_capacity_that_carries_half_the_heat": 2.9}, "heat_carriers_along_the_best_direction": {"median_speed_km_per_s": 1.3, "median_lifetime_ps": 1.8, "percent_of_heat_capacity_that_carries_half_the_heat": 2.6}, "heat_carriers_along_the_worst_direction": {"median_speed_km_per_s": 1.7, "median_lifetime_ps": 9.5, "percent_of_heat_capacity_that_carries_half_the_heat": 0.12}, "frequency_below_which_heat_is_carried_cm-1": {"50%": 50, "90%": 246}, "percent_of_heat_by_frequency_cm-1": {"0 to 50": 50, "50 to 100": 18, "100 to 150": 9, "150 to 200": 1, "200 to 250": 13, "250 to 300": 7, "over 300": 2}, "percent_of_heat_by_branch": {"1": 16, "2": 16, "3": 19, "4": 1, "5": 3, "6": 0, "7 to 24": 44}, "modes_that_carry_the_most_heat": [{"branch": 3, "at": "q = (0, 0, 1/7)", "equivalent_wavevectors": 2, "frequency_cm-1": 17, "speed_km_per_s": 3.3, "lifetime_ps": 52, "percent_of_heat": 4.5}, {"branch": 3, "at": "q = (1/13, 0, 0)", "equivalent_wavevectors": 4, "frequency_cm-1": 24, "speed_km_per_s": 3.7, "lifetime_ps": 16, "percent_of_heat": 4.5}, {"branch": 1, "at": "q = (1/13, 0, 1/7)", "equivalent_wavevectors": 8, "frequency_cm-1": 14, "speed_km_per_s": 1.8, "lifetime_ps": 36, "percent_of_heat": 3.6}, {"branch": 3, "at": "q = (1/13, 0, 1/7)", "equivalent_wavevectors": 8, "frequency_cm-1": 30, "speed_km_per_s": 3.3, "lifetime_ps": 7.1, "percent_of_heat": 2.6}, {"branch": 1, "at": "q = (1/13, 1/13, 1/7)", "equivalent_wavevectors": 8, "frequency_cm-1": 18, "speed_km_per_s": 1.9, "lifetime_ps": 16, "percent_of_heat": 1.7}, {"branch": 3, "at": "q = (1/13, 1/13, 0)", "equivalent_wavevectors": 4, "frequency_cm-1": 31, "speed_km_per_s": 3.2, "lifetime_ps": 9.2, "percent_of_heat": 1.6}, {"branch": 2, "at": "q = (1/13, 0, 0)", "equivalent_wavevectors": 4, "frequency_cm-1": 13, "speed_km_per_s": 2.2, "lifetime_ps": 17, "percent_of_heat": 1.6}, {"branch": 1, "at": "q = (1/13, 0, 0)", "equivalent_wavevectors": 4, "frequency_cm-1": 11, "speed_km_per_s": 1.9, "lifetime_ps": 18, "percent_of_heat": 1.2}], "heat_capacity_weighted_anharmonic_linewidth_percent_of_frequency": 7.2, "that_linewidth_without_four_phonon_scattering_percent": 4.5, "cubic_forces_at_classical_thermal_displacements_percent_of_harmonic": 24, "four_phonon_percent_of_heat_carrying_phonons_scattering": 25, "tunnelling_percent_of_conductivity": 16}, "structure": {"cell": {"a": 4.256, "c": 9.424}, "sites": [["Ag", "2c", 0.5, 0, 0], ["Ba", "1a", 0, 0, 0.3513], ["Sr", "1b", 0.5, 0.5, 0.6582], ["Se", "1a", 0, 0, 0.8124], ["Se", "1b", 0.5, 0.5, 0.1905], ["F", "2c", 0.5, 0, 0.5182]], "relaxed_in": "r²SCAN", "starting_structure": "a calculated one from the Open Quantum Materials Database"}, "ground_state": {"method": "r²SCAN", "program": "dft", "energy_above_hull_meV_per_atom": 7, "magnetic_order": "none"}, "notes_on_the_results": {"notes": ["The conductivity would be 39% higher without four-phonon scattering, and 1% lower in the relaxation-time approximation.", "Our own correction for the longest sound waves, which phono3py's mesh samples poorly, gives 8% of the conductivity.", "The grains' walls are taken to scatter every phonon. The conductivity in grains includes 0.15 W/(m K) of tunnelling, which was calculated again with the walls' scattering added to the modes' widths. The values by axis within one grain include tunnelling.", "Tunnelling isn't calculated again for the mean values without four-phonon scattering and with one isotope of each element, but is held at 0.15 W/(m K).", "By the fitted force constants, the lowest optical mode at Γ is 47 cm⁻¹, moving the atoms mostly perpendicular to c, with 62% of its kinetic energy on Ag, 18% on Ba and 11% on Sr; and the lowest mode of the waves that double the cell, at Z, is 30 cm⁻¹, moving the atoms mostly perpendicular to c, with 80% of its kinetic energy on Ag and 13% on Se. Under 40 cm⁻¹ the fit can be off by tens of cm⁻¹, and can hide a weak instability. A mode can be low because its atoms are heavy, so these shares needn't show which atom is held most loosely.", "At 300 K its phonons are strongly damped. Heat then also shifts their frequencies, which is left out, and can change the value by a third or more.", "A separate calculation of its harmonic spectrum, by frozen waves, found no imaginary mode at its own wavevectors."]}, "run_times": {"this_property": ["Drawing of randomly displaced supercells: 1 s on 4 vCPUs (AMD EPYC).", "r²SCAN single point, 68 runs: from 9 s (40 atoms, 8 k-points) to 30 s (40 atoms, 3×3×3 k-mesh) on 16 vCPUs, summing to 14 min.", "r²SCAN single point, 76 runs: from 11 s (24 atoms, 12 k-points) to 47 s (32 atoms, 12 k-points) on 4 vCPUs (AMD EPYC), summing to 29 min.", "r²SCAN DFPT permittivity and Born charges with their ground state (8 atoms, 100 k-points, further k-points of its own for the field's response): 58 s on 4 vCPUs (AMD EPYC).", "phono3py and FourPhonon, phonon Boltzmann transport with three-phonon scattering and randomly sampled four-phonon processes, after a fit of force constants to given forces (8 atoms, 1,183 three-phonon q-points): 2.3 min on 16 vCPUs (AMD EPYC).", "Together these used 6.4 vCPU-hours."]}}